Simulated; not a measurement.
{"formula": "KBaB5O9", "space_group": "P2_1/c", "property": "relaxed structure and ground state", "method": {"name": "vdW-DF3-opt2", "program": "VASP 6.6.1", "in_general": "The crystal is relaxed with density functional theory in VASP, a plane-wave PAW code, using vdW-DF3-opt2, a nonlocal van der Waals functional, with spin. DFT starts from a learned potential's guess (PET-MAD or PET-OMat) where that lies near the starting structure, and from the starting structure too where the guess goes far. A few collinear magnetic orders are tried wherever a moment survives, and the relaxation keeps the starting symmetry unless such an order lowers it. All this is at 0 K, for perfectly ordered crystals, without zero-point energy, spin–orbit coupling or a Hubbard U. VASP gives the energies, forces and stresses, and our own optimiser moves the atoms and the cell, with the stress corrected for the finite cutoff."}, "structure": {"cell": {"a": 6.689, "b": 14.449, "c": 8.378, "beta": 104.67}, "sites": [["K", "4e", 0.0354, 0.0864, 0.3467], ["Ba", "4e", 0.4045, 0.7266, 0.4359], ["B", "4e", 0.0491, 0.1502, 0.8701], ["B", "4e", 0.0875, 0.2453, 0.6282], ["B", "4e", 0.294, 0.5586, 0.7238], ["B", "4e", 0.3346, 0.1146, 0.7348], ["B", "4e", 0.4182, 0.5493, 0.1692], ["O", "4e", 0.0108, 0.1809, 0.0286], ["O", "4e", 0.0138, 0.7285, 0.7507], ["O", "4e", 0.0867, 0.57, 0.6884], ["O", "4e", 0.2496, 0.1907, 0.6107], ["O", "4e", 0.2645, 0.1273, 0.8831], ["O", "4e", 0.2817, 0.0252, 0.6529], ["O", "4e", 0.3562, 0.637, 0.1378], ["O", "4e", 0.3693, 0.0293, 0.2712], ["O", "4e", 0.4329, 0.6296, 0.7203]], "relaxed_in": "vdW-DF3-opt2", "starting_structure": "a measured one from the Crystallography Open Database", "before_relaxation": {"space_group": "P2_1/c", "cell": {"a": 6.668, "b": 14.511, "c": 8.419, "beta": 105.09}, "sites": [["K", "4e", 0.0321, 0.0855, 0.3367], ["Ba", "4e", 0.4094, 0.7298, 0.4426], ["B", "4e", 0.044, 0.1542, 0.8642], ["B", "4e", 0.084, 0.2439, 0.6209], ["B", "4e", 0.295, 0.5611, 0.7278], ["B", "4e", 0.335, 0.1143, 0.7321], ["B", "4e", 0.42, 0.5474, 0.1748], ["O", "4e", 0.0111, 0.1848, 0.0195], ["O", "4e", 0.0153, 0.7304, 0.7581], ["O", "4e", 0.0897, 0.5746, 0.6933], ["O", "4e", 0.2464, 0.1877, 0.6057], ["O", "4e", 0.2609, 0.1304, 0.878], ["O", "4e", 0.2828, 0.0259, 0.6571], ["O", "4e", 0.362, 0.6354, 0.1487], ["O", "4e", 0.3672, 0.0254, 0.271], ["O", "4e", 0.4356, 0.6317, 0.7207]]}}, "values": {"volume_Å3_per_atom": 12.24, "density_g_per_cm3": 3.18, "formation_energy_eV_per_atom": -2.7, "band_gap_eV": 4.97, "least_direct_gap_eV": 4.98, "magnetic_order": "none"}, "measured": ["Measured at an unlisted temperature: a = 6.668 Å, b = 14.511 Å, c = 8.419 Å and β = 105.09° (Mutailipu et al., Inorganic Chemistry, 2016; COD 4348978). The relaxed volume is 0.4% smaller. In the measured cell, the relaxed fractional coordinates put every atom within 0.10 Å of its measured place."], "notes_on_the_results": {"notes": ["Relaxed KBaB₅O₉: space group P2_1/c, 64 atoms in the primitive cell, 12.24 Å³ per atom, 3.18 g/cm³", "Neighbours: K has 8 O at 2.60 to 2.96 Å. Ba has 8 O at 2.67 to 2.94 Å [distorted BaO₈ hexagonal bipyramid]. B1 and B4 have 4 O at 1.45 to 1.52 Å. B2, B3 and B5 have 3 O at 1.34 to 1.41 Å. O1, O2 and O4 have 2 B at 1.37 to 1.52 Å (121 to 131° apart), 1 Ba at 2.72 to 2.94 Å and 1 K at 2.76 to 2.96 Å. O3 and O8 have 2 B at 1.35 to 1.48 Å (123 to 133° apart) and 1 K at 2.60 to 2.69 Å. O5 has 2 B at 1.45 Å (120° apart) and 1 Ba at 2.75 Å. O6 has 2 B at 1.40 and 1.46 Å (124° apart) and 2 K at 2.67 and 2.82 Å. O7 has 1 B at 1.34 Å, 2 Ba at 2.67 and 2.76 Å and 1 K at 2.75 Å. O9 has 2 B at 1.39 and 1.52 Å (123° apart) and 2 Ba at 2.73 and 2.79 Å. The shortest K–B distance is 3.05 Å, Ba–B 3.22 Å, K–K 3.70 Å and K–Ba 3.85 Å.", "Formation energy: −2.700 eV per atom, from bcc K (space group Im-3m), bcc Ba (space group Im-3m), α-rhombohedral B (space group R-3m) and O₂ molecules.", "Magnetism: no moments survive from a start with parallel spins.", "Band gap (vdW-DF3-opt2): 4.97 eV, indirect, from a point near k = (0.22, 0, 0.11) to Γ. At their nearest, the two edges' k-points lie 0.25 Å⁻¹ apart. The least direct gap is 4.98 eV, at Γ. Here k is in the reciprocal axes of the conventional cell."]}, "run_times": {"this_calculation": ["The learned potential PET-MAD, first guess at the structure, which DFT may not use (64 atoms): 30 s on 4 vCPUs (AMD EPYC).", "VASP, vdW-DF3-opt2 single point, 2 runs (64 atoms): 6.6 min (8 k-points, spin-polarised, light settings) and 9.6 min (24 k-points) on 32 vCPUs (AMD EPYC).", "The learned potential PET-OMat, finite-difference Hessian to precondition DFT's relaxation (64 atoms): 30 s on 4 vCPUs (AMD EPYC).", "VASP, vdW-DF3-opt2 relaxation (64 atoms, 8 k-points, 4 steps): 12 min on 32 vCPUs (AMD EPYC).", "VASP, vdW-DF3-opt2 single point with band energies (64 atoms, 12 k-points, bands at 62 k-points): 27 min on 32 vCPUs (AMD EPYC).", "Together these used 29 vCPU-hours."]}}